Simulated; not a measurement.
{"formula": "ScZrCS", "space_group": "P-3m1", "property": "relaxed structure and formation energy", "method": {"name": "r²SCAN", "program": "dft", "known_error": "On compounds other than oxides and halides in our tests, it missed measured formation enthalpies by 0.06 eV per atom and volumes by 1.6% on average. Its competing phases and elements may have used any of our builds. Put on one zero, their energies agreed within 0.13 meV per atom in nine of ten, but about one magnetic run in fifty ended in another state."}, "notes": ["A learned potential took the relaxation's first steps, and DFT finished it. No distortion of lower symmetry was looked for, except any that an order of spins or orbitals brings, so the crystal may be unstable against one.", "The hull is built from a list of measured and predicted phases of these elements, in the same method. Most of those were relaxed by a learned potential and then loosely by DFT, which in a few left the potential's cell as it was.", "In our tests the cohesive energies of 22 transition metals missed by 0.4 eV per atom on average, and a compound carries its elements' errors in proportion.", "The states at the Fermi level are averaged over about 0.1 eV.", "A label such as C1 counts that element's sites, in the structure's order.", "Our list of phases has no other structure of this formula, so none was compared."], "values": {"formation_energy_eV_per_atom": -1.546, "energy_above_hull_meV_per_atom": 30, "cohesive_energy_eV_per_atom": 6.62, "band_gap_eV": 0.0, "states_at_fermi_level_per_eV_per_atom": 0.23, "unenhanced_sommerfeld_coefficient_mJ_per_K2_per_mol_of_atoms": 0.55, "density_g_per_cm3": 4.84, "volume_Å3_per_atom": 15.45, "magnetic_order": "none", "dimensions_of_bonding": 3, "is_polar": false, "nearest_neighbours_Å": {"Sc–C": 2.32, "Zr–C": 2.33, "Zr–S": 2.67}, "neighbours": {"Sc": "3 C at 2.32 Å, 3 S at 2.68 Å, 9 Sc (3 at 3.12 and 6 at 3.44 Å) and 1 Zr at 3.60 Å [ScC₃S₃ octahedron, angles 80 to 95°]", "Zr": "3 C at 2.33 Å, 3 S at 2.67 Å, 9 Zr (3 at 3.15 and 6 at 3.44 Å) and 1 Sc at 3.60 Å [ZrC₃S₃ octahedron, angles 80 to 95°]", "C1": "6 Sc at 2.32 Å", "C2": "6 Zr at 2.33 Å", "S": "3 Zr at 2.67 Å and 3 Sc at 2.68 Å"}, "lowest_mixture_of_other_formulas": [{"formula": "Sc3CS2", "space_group": "C2/m", "share_of_atoms": 0.5, "formation_energy_eV_per_atom": -1.777, "structure_is_by_analogy": true}, {"formula": "Zr3C2S", "space_group": "P6_3/mmc", "share_of_atoms": 0.5, "formation_energy_eV_per_atom": -1.376, "structure_is_from": "OQMD"}], "energy_above_that_mixture_meV_per_atom": 30}, "structure": {"cell": {"a": 3.44, "c": 12.059}, "sites": [["Sc", "2d", "1/3", "2/3", 0.1], ["Zr", "2d", "1/3", "2/3", 0.3984], ["C", "1a", 0, 0, 0], ["C", "1b", 0, 0, 0.5], ["S", "2d", "1/3", "2/3", 0.7502]], "relaxed_in": "r²SCAN", "before_relaxation": {"source": "a calculated one from the Open Quantum Materials Database", "space_group": "P-3m1", "cell": {"a": 3.441, "c": 12.112}, "sites": [["Sc", "2d", "1/3", "2/3", 0.0999], ["Zr", "2d", "1/3", "2/3", 0.398], ["C", "1a", 0, 0, 0], ["C", "1b", 0, 0, 0.5], ["S", "2d", "1/3", "2/3", 0.7501]]}}, "notes_on_the_results": {"notes": ["Through its 3 C and 3 S, Sc shares a face with 1 Zr, edges with 9 Sc, and corners with 3 Sc (Sc–C–Sc 180°) and 6 Zr. Through its 3 C and 3 S, Zr shares a face with 1 Sc, edges with 9 Zr, and corners with 6 Sc and 3 Zr (Zr–C–Zr 180°).", "The formation energy is relative to hcp Sc (ferromagnetic in r²SCAN, unlike the real metal; the moments lower that metal by about 40 meV per Sc atom), ω-Zr (lower in r²SCAN than its usual form), graphite and orthorhombic S₈.", "No lower state came from starting with parallel spins.", "Its electrons could fill whole bands, but these overlap the next by at least 0.79 eV."]}, "run_times": {"relaxation_and_ground_state": ["The learned potential PET-MAD, first guess at the structure, which DFT may not use (8 atoms): 10 s on 4 vCPUs (AMD EPYC).", "r²SCAN single point, 5 runs (8 atoms): from 6 s (300 k-points, light settings) to 11 s (784 k-points) on 4 vCPUs (AMD EPYC), summing to 43 s.", "r²SCAN relaxation (8 atoms, 363 k-points, 6 steps): 9 s on 16 vCPUs (AMD EPYC).", "r²SCAN single point with band energies (8 atoms, 450 k-points, bands at 182 k-points): 7 s on 16 vCPUs (AMD EPYC).", "Together these used 7.8 vCPU-minutes."]}}